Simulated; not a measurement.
{"formula": "La2CoGe2", "space_group": "C2/m", "property": "relaxed structure and formation energy", "method": {"name": "r²SCAN", "program": "dft", "known_error": "On magnetic metals in our tests, it missed measured formation enthalpies by 0.08 eV per atom and volumes by 2% on average. Its competing phases and elements may have used any of our builds. Put on one zero, their energies agreed within 0.13 meV per atom in nine of ten, but about one magnetic run in fifty ended in another state."}, "notes": ["A learned potential took the relaxation's first steps, and DFT finished it. No distortion of lower symmetry was looked for, except any that an order of spins or orbitals brings, so the crystal may be unstable against one.", "The hull is built from a list of measured and predicted phases of these elements, in the same method. Most of those were relaxed by a learned potential and then loosely by DFT, which in a few left the potential's cell as it was.", "In our tests the cohesive energies of 22 transition metals missed by 0.4 eV per atom on average, and a compound carries its elements' errors in proportion.", "The states at the Fermi level are averaged over about 0.1 eV.", "A label such as La1 counts that element's sites, in the structure's order.", "The formation energy is relative to double hcp La, ferromagnetic fcc Co (lower in r²SCAN than its usual form) and diamond Ge.", "r²SCAN puts the magnetic metals Cr, Fe and Co too low in energy beside many of their compounds, so one that has been made can seem unstable, most of all where that element is among its competing phases. In our tests, the formation energies of CoSb, Co₂P, Zr₂Co, HfCo₂, FeGe, FeSi and Cr₃Si lay about 0.1 to 0.2 eV per atom above measured ones, but those of Pt's alloys with Cr or Fe (CrPt₃, FePt, FePt₃ and Fe₃Pt) lay about as far below.", "r²SCAN can give a metal moments that are too large, or that the real one lacks, and can choose the wrong order."], "caution": "Some of these results are doubtful; see the notes after them.", "values": {"formation_energy_eV_per_atom": -0.68, "energy_above_hull_meV_per_atom": 80, "cohesive_energy_eV_per_atom": 4.75, "band_gap_eV": 0.0, "states_at_fermi_level_per_eV_per_atom": 0.59, "unenhanced_sommerfeld_coefficient_mJ_per_K2_per_mol_of_atoms": 1.38, "density_g_per_cm3": 6.84, "volume_Å3_per_atom": 23.42, "magnetic_order": "antiferromagnetic", "kind_of_order_is_decided_in_this_method": true, "net_moment_μB_per_formula_unit": 0.0, "dimensions_of_bonding": 3, "is_polar": false, "nearest_neighbours_Å": {"Co–Ge": 2.44, "La–Ge": 3.05}, "neighbours": {"La1": "7 Ge at 3.10 to 3.51 Å, 4 Co (2 at 3.15, 1 at 3.46 and 1 at 3.50 Å) and 4 La (1 at 3.48, 1 at 3.91 and 2 at 3.98 Å)", "La2": "6 Ge at 3.05 to 3.48 Å, 2 Co at 3.23 Å and 6 La at 3.86 to 3.98 Å", "Co": "4 Ge (2 at 2.44, 1 at 2.51 and 1 at 2.54 Å) and 6 La at 3.15 to 3.50 Å", "Ge1": "3 Co (2 at 2.44 and 1 at 2.51 Å), 6 La at 3.05 to 3.51 Å and 2 Ge at 3.34 Å", "Ge2": "1 Co at 2.54 Å, 1 Ge at 2.65 Å (Co–Ge–Ge 116°) and 7 La at 3.10 to 3.48 Å"}, "shortest_distances_of_other_pairs_Å": {"Co–Co": 3.64}, "lowest_mixture_of_other_formulas": [{"formula": "La4Ge3", "space_group": "I-43d", "share_of_atoms": 0.56, "formation_energy_eV_per_atom": -0.974, "structure_is_by_analogy": true}, {"formula": "LaCo2Ge2", "space_group": "I4/mmm", "share_of_atoms": 0.4, "formation_energy_eV_per_atom": -0.537, "structure_is_from": "the Materials Project"}, {"formula": "Co", "share_of_atoms": 0.04}], "energy_above_that_mixture_meV_per_atom": 80}, "structure": {"cell": {"a": 11.622, "b": 4.267, "c": 10.623, "beta": 117.25}, "sites": [["La", "4i", 0.0065, 0, 0.3397], ["La", "4i", 0.1898, 0, 0.1097], ["Co", "4i", 0.2917, 0, 0.6538], ["Ge", "4i", 0.3177, 0, 0.4323], ["Ge", "4i", 0.4937, 0, 0.1216]], "relaxed_in": "r²SCAN", "before_relaxation": {"source": "a calculated one from the Alexandria database", "space_group": "C2/m", "cell": {"a": 11.463, "b": 4.224, "c": 10.589, "beta": 116.78}, "sites": [["La", "4i", 0.0061, 0, 0.3428], ["La", "4i", 0.1932, 0, 0.116], ["Co", "4i", 0.2876, 0, 0.6661], ["Ge", "4i", 0.315, 0, 0.439], ["Ge", "4i", 0.4943, 0, 0.1231]]}}, "notes_on_the_results": {"notes": ["Another structure of this formula, one built by analogy in space group C2/m too, with much the same sites, lies 10 meV per atom below the crystal. That structure has a formation energy of −0.691 eV per atom and 23.5 Å³ per atom, and is listed with 10 atoms in its primitive cell. On its own mesh of k-points, that structure's gap is zero in r²SCAN.", "In its magnetic order, a distortion strains the crystal by up to 0.3% and shifts atoms by up to 0.07 Å, which is averaged out in the structure that is given."]}, "run_times": {"relaxation_and_ground_state": ["The learned potential PET-OMat, first guess at the structure, which DFT may not use (10 atoms): 8 s on 4 vCPUs (AMD EPYC).", "r²SCAN single point, 2 runs (10 atoms): 45 s (225 k-points, light settings) and 47 s (48 k-points, spin-polarised) on 4 vCPUs (Intel Xeon).", "r²SCAN single point, 32 runs (spin-polarised): from 9 s (10 atoms, 240 k-points, light settings) to 4.4 min (20 atoms, 288 k-points) on 16 vCPUs, summing to 24 min.", "r²SCAN relaxation, 3 runs (spin-polarised): from 58 s (10 atoms, 200 k-points, 9 steps) to 3.0 min (20 atoms, 90 k-points, 9 steps) on 16 vCPUs, summing to 5.2 min.", "r²SCAN single point with band energies (20 atoms, 288 k-points, bands at 298 k-points, spin-polarised): 6.6 min on 16 vCPUs (Intel Xeon).", "Together these used 9.7 vCPU-hours."]}}